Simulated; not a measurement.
{"formula": "TiNbO4", "space_group": "P-1", "property": "altermagnetism and spin splitting", "method": {"name": "r²SCAN+U (U = 1.4 eV on Ti)", "program": "dft", "known_error": "Its classing of a given order agreed with a second analysis for all 137 antiferromagnets in our tests, so it is as sure as the calculated order and structure."}, "notes": ["The remaining notes are on the crystal's structure and ground state.", "r²SCAN+U can choose the wrong magnetic order, or give one to a crystal that really has none.", "A U can give moments to a compound with one d electron that really has none, as it does the metal SrVO₃, and VO₂, whose ions really pair.", "With a U, an order of the d orbitals can distort a crystal far more than it really does."], "values": {"is_altermagnet": false, "largest_spin_moment_within_a_sphere_μB": 0.66}, "structure": {"cell": {"a": 4.728, "b": 5.08, "c": 5.64, "alpha": 90.3, "beta": 91.18, "gamma": 90.65}, "sites": [["Ti", "2i", 0.0054, 0.2543, 0.1648], ["Nb", "2i", 0.4938, 0.2461, 0.6804], ["O", "2i", 0.228, 0.9049, 0.1162], ["O", "2i", 0.2383, 0.4125, 0.88], ["O", "2i", 0.2772, 0.4227, 0.3838], ["O", "2i", 0.2809, 0.9257, 0.6139]], "relaxed_in": "r²SCAN+U (U = 1.4 eV on Ti)", "starting_structure": "a calculated one from the Alexandria database"}, "ground_state": {"method": "r²SCAN+U", "program": "dft", "energy_above_hull_meV_per_atom": 0, "magnetic_order": "antiferromagnetic"}, "notes_on_the_results": {"notes": ["In the calculated order, spins are opposed in all of the Ti–Ti pairs at 3.12 Å and in all at 3.17 Å. The real crystal's pattern can be another.", "It isn't an altermagnet, since a translation takes one spin's atoms to the other's, which makes the two spins' bands the same at every k-point. None of the orders that were searched is one.", "The remaining notes are on the crystal's structure and ground state.", "The crystal's relaxation began in space group P2/c with 12 atoms in the primitive cell, and didn't keep that symmetry."]}}